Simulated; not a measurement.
{"formula": "ZnIn3", "space_group": "Pnma", "property": "electric field gradients and quadrupole couplings", "method": {"name": "r²SCAN", "program": "dft", "known_error": "In our tests on 74 crystals, 83 quadrupole couplings of various elements lay typically 10% from the measured ones, and within 25% four times in five, though small ones can be far off."}, "notes": ["The gradients are for atoms at rest. Vzz is the tensor's principal value of largest size. A coupling is the size of eQVzz/h, for the isotope's tabulated quadrupole moment Q (Stone, IAEA, INDC(NDS)-0833, 2021). A site's number counts its element's sites in the structure's order.", "Spin–orbit coupling is left out, which can move the gradients at and beside In. In our tests it moved some heavy elements' by next to nothing, and Bi's in Bi₂Se₃ by over half."], "caution": "Some of these results are doubtful; see the notes after them.", "values": {"sites": {"Zn": {"Vzz_1e21_V_per_m2": 1.11, "asymmetry": 0.11, "isotope": "67Zn", "quadrupole_coupling_size_MHz": 3.27, "highest_NQR_line_MHz": 0.98}, "In1": {"Vzz_1e21_V_per_m2": 3.97, "asymmetry": 0.13, "Vzz_axis": "at 39° to its shortest bond (to Zn)", "isotope": "115In", "quadrupole_coupling_size_MHz": 74.2, "highest_NQR_line_MHz": 12.3}, "In2": {"Vzz_1e21_V_per_m2": 5.38, "asymmetry": 0.78, "Vzz_axis": "at 84° to its shortest bond (to Zn)", "isotope": "115In", "quadrupole_coupling_size_MHz": 100, "highest_NQR_line_MHz": 15.9}}}, "structure": {"cell": {"a": 6.455, "b": 8.668, "c": 6.748}, "sites": [["Zn", "4c", 0.146, 0.25, -0.0001], ["In", "4c", 0.0724, 0.25, 0.5754], ["In", "8d", 0.1445, 0.5515, 0.8016]], "relaxed_in": "r²SCAN", "starting_structure": "a calculated one from the Alexandria database"}, "ground_state": {"method": "r²SCAN", "program": "dft", "energy_above_hull_meV_per_atom": 49, "magnetic_order": "none"}, "notes_on_the_results": {"notes": ["At In1, a coarser mesh of k-points changes the gradient by 5%.", "By Löwdin's projections, In1's p orbital along the axis of Vzz holds 0.65 electrons, and the two across it 0.68 each on average; In2's p orbital along the axis of Vzz holds 0.61 electrons, and the two across it 0.70 each on average. These counts move charge from anions to cations, so they compare only between sites with like neighbours, and to about 0.03 electron. In our tests an imbalance of under 0.2 electron followed the gradient poorly.", "At Zn, a coarser mesh of k-points may change the gradient by up to a quarter, or by 0.04 × 10²¹ V/m² where it is small.", "The remaining notes are on the crystal's structure and ground state.", "The crystal's relaxation moved far from the starting structure."]}, "run_times": {"this_property": ["r²SCAN single point with electric field gradients, 2 runs (16 atoms): 17 s (240 k-points) and 32 s (490 k-points) on 16 vCPUs (Intel Xeon).", "r²SCAN single point (16 atoms, 240 k-points): 27 s on 16 vCPUs (Intel Xeon).", "Together these used 20 vCPU-minutes."]}}